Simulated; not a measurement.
{"formula": "K2NaUTe4", "space_group": "P2/m", "property": "relaxed structure and formation energy", "method": {"name": "r²SCAN+rVV10", "program": "dft", "known_error": "On compounds of Pa to Cm in our tests, with or without rVV10, it missed over 50 measured formation enthalpies by 0.07 to 0.08 eV per atom and 147 volumes by 2.2% on average. Its competing phases and elements may have used any of our builds. Put on one zero, their energies agreed within 0.13 meV per atom in nine of ten, but about one magnetic run in fifty ended in another state."}, "notes": ["A learned potential took the relaxation's first steps, and DFT finished it. No distortion of lower symmetry was looked for, except any that an order of spins or orbitals brings, so the crystal may be unstable against one.", "The values with spin–orbit coupling rest on a further run, with no atom moved and the spins started along c. All the others leave it out. With Pa to Cm we haven't tested the coupling's effect on the formation energy against measurement, and it can differ much between functionals and between programs.", "In our tests the cohesive energies of Th to Cm missed by up to 1 eV per atom.", "A label such as K1 counts that element's sites, in the structure's order.", "The formation energy is relative to bcc K, bcc Na, α-U and trigonal Te.", "Our list of phases has no other structure of this formula, so none was compared.", "A partly filled 5f shell has several states in r²SCAN, and a calculation can end in one that is up to 0.1 eV per atom above the lowest, with another gap and another ranking of the magnetic orders.", "The moments on uranium are the spins alone, without the orbital moment, which opposes the spin and is usually as large or larger. The real moments on uranium, and their order, may be quite different, or they may vanish.", "Uranium has no stable isotope, so this crystal is radioactive.", "Its gap is called direct or indirect in the zone of the magnetic cell, which is twice as large as the crystal's primitive cell and folds its bands.", "r²SCAN+rVV10 can choose the wrong magnetic order, or give one to a crystal that really has none."], "caution": "Some of these results are doubtful; see the notes after them.", "values": {"formation_energy_eV_per_atom": -1.093, "energy_above_hull_meV_per_atom": 54, "cohesive_energy_eV_per_atom": 3.47, "band_gap_eV": 0.45, "gap_is_direct": false, "least_direct_gap_eV": 0.56, "density_g_per_cm3": 4.94, "volume_Å3_per_atom": 35.69, "magnetic_order": "antiferromagnetic", "kind_of_order_is_decided_in_this_method": true, "net_moment_μB_per_formula_unit": 0.0, "formation_energy_with_spin_orbit_eV_per_atom": -1.107, "band_gap_with_spin_orbit_eV": 0.39, "dimensions_of_bonding": 3, "is_polar": false, "nearest_neighbours_Å": {"U–Te": 2.93, "Na–Te": 3.17, "K–Te": 3.41}, "neighbours": {"K1": "6 Te (4 at 3.57 and 2 at 3.62 Å) [KTe₆ octahedron, angles 80 to 100°]", "K2": "6 Te (2 at 3.41 and 4 at 3.44 Å) [KTe₆ octahedron, angles 77 to 103°]", "Na": "6 Te (2 at 3.17 and 4 at 3.21 Å) [NaTe₆ octahedron, angles 82 to 98°]", "U": "6 Te (2 at 2.93 and 4 at 3.06 Å) [UTe₆ octahedron, angles 84 to 96°]", "Te1": "1 U at 2.93 Å, 2 Na at 3.21 Å and 3 K (2 at 3.44 and 1 at 3.62 Å)", "Te2": "2 U at 3.06 Å, 1 Na at 3.17 Å and 3 K (1 at 3.41 and 2 at 3.57 Å)"}, "lowest_mixture_of_other_formulas": [{"formula": "K3NaU2Te6", "space_group": "C2/m", "share_of_atoms": 0.75, "formation_energy_eV_per_atom": -1.212, "structure_is_from": "Alexandria"}, {"formula": "K2Te3", "space_group": "Pnma", "share_of_atoms": 0.156, "formation_energy_eV_per_atom": -0.858, "structure_is_from": "the Materials Project"}, {"formula": "Na2Te", "space_group": "Fm-3m", "share_of_atoms": 0.094, "formation_energy_eV_per_atom": -1.104, "structure_is_from": "the Materials Project"}], "energy_above_that_mixture_meV_per_atom": 54}, "structure": {"cell": {"a": 7.835, "b": 4.571, "c": 8.368, "beta": 107.71}, "sites": [["K", "1a", 0, 0, 0], ["K", "1e", 0.5, 0.5, 0], ["Na", "1f", 0, 0.5, 0.5], ["U", "1g", 0.5, 0, 0.5], ["Te", "2m", 0.2615, 0, 0.7098], ["Te", "2n", 0.2791, 0.5, 0.2932]], "relaxed_in": "r²SCAN+rVV10", "before_relaxation": {"source": "a calculated one from the Alexandria database", "space_group": "P2/m", "cell": {"a": 7.992, "b": 4.59, "c": 8.483, "beta": 107.61}, "sites": [["K", "1a", 0, 0, 0], ["K", "1e", 0.5, 0.5, 0], ["Na", "1f", 0, 0.5, 0.5], ["U", "1g", 0.5, 0, 0.5], ["Te", "2m", 0.2647, 0, 0.7061], ["Te", "2n", 0.2846, 0.5, 0.2965]]}}, "notes_on_the_results": {"notes": ["The hull is built from a list of measured and predicted phases of these elements, in the same method. Most of those were relaxed by a learned potential and then loosely by DFT, which in a few left the potential's cell as it was. Where a further search of such a phase's structure and magnetic order ended lower and lowers the hull, that result counts.", "Through its 6 Te, Na shares edges with 2 Na and 4 U. Through its 6 Te, U shares edges with 4 Na and 2 U. That count leaves out K.", "Spin–orbit coupling changes the gap by at most a third, and on average narrows the direct gaps by under a third of the least one, so the bands are taken not to be inverted by it.", "In r²SCAN+rVV10, a gap as narrow as this crystal's is often half the real one, or less."]}, "run_times": {"relaxation_and_ground_state": ["The learned potential PET-OMat, first guess at the structure, which DFT may not use (8 atoms): 7 s on 4 vCPUs (AMD EPYC).", "r²SCAN+rVV10 single point, 6 runs (8 atoms): from 9 s (72 k-points, light settings) to 32 s (72 k-points, spin-polarised, light settings) on 4 vCPUs, summing to 2.1 min.", "r²SCAN+rVV10 single point, 8 runs (spin-polarised): from 7 s (16 atoms, 36 k-points, light settings) to 25 s (16 atoms, 40 k-points, light settings) on 16 vCPUs, summing to 2.0 min.", "r²SCAN+rVV10 relaxation, 4 runs (spin-polarised): from 53 s (8 atoms, 128 k-points, 2 steps) to 5.8 min (16 atoms, 64 k-points, 4 steps) on 16 vCPUs (Intel Xeon), summing to 11 min.", "r²SCAN+rVV10 single point with band energies, 3 runs (16 atoms, spin-polarised): from 19 s (24 k-points, bands at 13 k-points) to 68 s (64 k-points, bands at 58 k-points) on 16 vCPUs, summing to 2.4 min.", "r²SCAN+rVV10+SOC single point with band energies, 2 runs (16 atoms, 24 k-points): 38 s (bands at 13 k-points) and 45 s (with a search for the band edges over many further k-points) on 16 vCPUs (AMD EPYC).", "Together these used 4.5 vCPU-hours."]}}